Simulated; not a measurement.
{"formula": "Sc2RhCuGa4", "space_group": "Amm2", "property": "surface energy and work function", "of": {"face": "(1 0 0)", "termination": "half a plane of ScCu, with Ga at 1.27 Å beneath it as cut"}, "method": {"name": "r²SCAN on a slab", "program": "dft", "known_error": "In our r²SCAN tests, work functions were 0.2 eV too low on average and up to 0.7 (37 faces of 16 crystals), and five elements' mean surface energies within 21% of measurement; compounds' are untested."}, "notes": ["The surface stress is rough: in our test on one face of a metal, it went from 0.8 to 1.9 N/m with the mesh and the thickness.", "The cut leaves half of one plane on each side, and a face that ends in a whole plane can have very different values.", "The cut breaks 25.1 Sc–Ga (2.86 to 3.18 Å), 15.1 Cu–Ga (2.49 to 2.52 Å), 5.0 Ga–Ga (2.54 Å), 5.0 Sc–Cu (2.92 Å) and 5.0 Sc–Sc (3.60 Å) bonds per nm², for the two new faces together.", "The slab is bare and stoichiometric. A learned potential (PET-OMat) chose its cut and starting positions, from which r²SCAN relaxed it. A reconstruction may have been missed, and no other thickness was tried."], "values": {"surface_energy_J_per_m2": 1.69, "work_function_eV": 3.89, "tensile_surface_stress_averaged_over_directions_N_per_m": 1.2, "outer_atoms_move_out_from_slab_middle_A": {"Sc": -0.46, "Cu": -0.56}}, "structure": {"cell": {"a": 6.494, "b": 4.118, "c": 9.677}, "sites": [["Sc", "2a", 0, 0, 0], ["Sc", "2b", 0.5, 0, 0.1598], ["Rh", "2a", 0, 0, 0.2842], ["Cu", "2b", 0.5, 0, 0.8738], ["Ga", "4c", 0.2032, 0, 0.7106], ["Ga", "4c", 0.3043, 0, 0.4472]], "relaxed_in": "r²SCAN", "starting_structure": "a calculated one from the Open Quantum Materials Database", "slab": {"atoms": 32, "thickness_A": 13.0, "surface_cell": {"a": 5.26, "b": 7.85, "gamma": 75.0}}}, "ground_state": {"method": "r²SCAN", "program": "dft", "energy_above_hull_meV_per_atom": 1, "magnetic_order": "none"}, "notes_on_the_results": {"notes": ["Another cut of this face gives 1.65 J/m², as the mean of its two sides."]}, "run_times": {"this_property": ["The learned potential PET-OMat, first guess at the structure, which DFT may not use (8 atoms): 5 s on 4 vCPUs (AMD EPYC).", "The learned potential PET-OMat, screening and relaxations of candidate slabs, 3 runs (at most 112 atoms): from 46 s (1 face) to 5.0 min (13 faces) on 16 vCPUs, summing to 6.7 min.", "r²SCAN relaxation in a fixed cell, 5 runs (cell with vacuum, 5 steps): from 30 s (16 atoms, 81 k-points) to 1.9 min (48 atoms, 27 k-points) on 16 vCPUs (Intel Xeon), summing to 6.6 min.", "r²SCAN single point, 10 runs: from 26 s (8 atoms, 1,764 k-points) to 2.7 min (16 atoms, 952 k-points) on 16 vCPUs (Intel Xeon), summing to 14 min.", "Together these used 7.2 vCPU-hours.", "These runs were for 5 cuts of its faces together."]}}